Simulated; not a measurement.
{"formula": "Ag2ZnSiO4", "space_group": "Pc", "property": "thermal expansion", "method": {"name": "the quasi-harmonic approximation to first order (Grüneisen's relation), by finite displacements in r²SCAN", "program": "The DFT code for the forces and stresses, with our own scripts for the phonons and their sums", "known_error": "In our test of r²SCAN on 31 insulators without moments, mostly simple and all bonded in three dimensions, which left out unsettled results, the mean coefficient near 300 K was typically 9% from the measured one, and nine in ten were within 20%."}, "notes": ["Wavevectors q are in the reciprocal axes of the conventional cell.", "The remaining notes are on the crystal's structure and ground state.", "r²SCAN puts Cu's and Ag's filled d levels too high, so such a compound's gap is typically 0.8 to 1.5 eV too narrow, and can close."], "values": {"mean_linear_expansion_at_300_K_1e-6_per_K": null}, "structure": {"cell": {"a": 5.467, "b": 5.456, "c": 8.774, "beta": 127.51}, "sites": [["Ag", "2a", 0, 0.1995, 0], ["Ag", "2a", 0.2197, 0.2981, 0.7356], ["Zn", "2a", 0.4809, 0.1914, 0.4924], ["Si", "2a", 0.7343, 0.3115, 0.2442], ["O", "2a", 0.0648, 0.2894, 0.2816], ["O", "2a", 0.4742, 0.1536, 0.0517], ["O", "2a", 0.6248, 0.4017, 0.7112], ["O", "2a", 0.7692, 0.2069, 0.4313]], "relaxed_in": "r²SCAN", "starting_structure": "a measured one from the Crystallography Open Database"}, "ground_state": {"method": "r²SCAN", "program": "dft", "energy_above_hull_meV_per_atom": 15, "magnetic_order": "none"}, "notes_on_the_results": {"notes": ["The expansion isn't settled, since its modes vary so much over the zone that these wavevectors don't stand for them, to judge by the learned potentials PET-MAD and PET-OMat, on structures that the potentials relaxed and DFT didn't. The numbers that follow may be far off, and aren't counted as results. The phonons are frozen waves at 2 special wavevectors, in supercells of up to 64 atoms, with the crystal pulled and pushed by up to 0.8%. As a check, a set that samples the zone more coarsely (4 special wavevectors, in supercells of up to 32 atoms) gives a mean coefficient of 8.3 × 10⁻⁶/K and a mean Grüneisen parameter of 1.09, both at 300 K. In one direction the two sets' coefficients differ by up to 3.1 × 10⁻⁶/K. Both sets were chosen from the lattice alone, since none of the learned potentials could guide the choice.", "At 300 K the mean linear coefficient is 7.9 × 10⁻⁶/K: −14.3 along a, 27.4 along b and 7.2 along c. The mean coefficient is 4.3 at 100 K, 6.7 at 200 K, 8.6 at 400 K and 9.0 at 500 K. By 700 K its length in one direction has changed by over 1.7%, beyond which this first-order theory isn't trusted. At face value, and if the crystal stays solid, it gives 9.4 at 700 K, 9.6 at 1000 K, 9.7 at 1300 K and an average of 9.1 from 300 to 1000 K, which isn't counted as a result. The modes and the stiffness are kept as at 0 K, so above 300 K a real crystal's coefficient usually rises further than these do.", "At 300 K the coefficient is the mean Grüneisen parameter, 1.04, times the heat capacity, 2.44 J/(K cm³), over three times the bulk modulus, 107.4 GPa by Reuss's bound, all at the volume that zero-point motion gives at 0 K. The first two multiply to the thermal pressure coefficient, by which the pressure rises at fixed volume: 2.55 MPa/K. The full quasi-harmonic approximation, which lets the crystal soften as it swells and here, as a simplification, takes each frequency as a straight line in the strain, gives 7.8 × 10⁻⁶/K, and in insulators tends to overshoot.", "The lowest third of the modes, at 74 cm⁻¹ on average and with 69% of their kinetic energy on Ag, have a Grüneisen parameter of 0.90, and add 2.9 × 10⁻⁶/K to the mean coefficient. For the middle third (262 cm⁻¹, 66% on O) those are 1.36 and 3.9, and for the highest (691 cm⁻¹, 74% on O) 0.75 and 1.1. In the coarser set of wavevectors the parameters differ from these by up to 0.16, and the frequencies by up to 3%. Modes with a negative Grüneisen parameter cancel 6% of what the rest adds. In the coarser set that share is 5%.", "In so low a symmetry the expansion's principal directions needn't be the cell's axes. The three principal coefficients are −15.7, 12.1 and 27.4 × 10⁻⁶/K at 300 K. The lowest lies at 13° to a, 90° to b and 65° to c, and the highest at 90° to a, 0° to b and 90° to c. At that rate β changes by −0.27° for each 1000 K.", "Zero-point motion changes the static crystal's volume by +0.67%, and warming to 300 K by a further +0.45%, which makes 13.12 Å³ per atom. That takes the bulk modulus from the static crystal's 109.7 GPa to 107.6. The heat capacity at 300 K is 19.2 J/(K·mol of atoms) at constant volume, and 19.4 at constant pressure.", "The calculated modes' frequencies follow, in cm⁻¹ at the volume of 0 K, with each one's Grüneisen parameter under an even pressure in brackets. At q = (0, 1/4, 1/4), which stands for 50.0% of the zone: 29 (−2.00), 33 (−0.80), 45 (0.34), 47 (−0.32), 50 (1.06), 58 (1.45), 62 (1.76), 65 (2.04), 68 (2.29), 72 (1.90), 75 (2.00), 80 (2.13), 112 (1.34), 117 (1.37), 124 (0.93), 128 (1.03), 135 (0.96), 157 (0.42), 179 (1.23), 185 (1.28), 217 (1.56), 228 (1.48), 240 (1.55), 260 (1.70), 277 (1.49), 284 (1.40), 309 (1.43), 314 (1.45), 332 (1.20), 342 (0.95), 358 (1.14), 376 (1.30), 447 (0.82), 453 (0.81), 480 (0.86), 482 (0.81), 508 (0.61), 512 (0.62), 538 (0.71), 545 (0.78), 845 (0.70), 849 (0.71), 870 (0.83), 876 (0.84), 891 (0.80), 897 (0.78), 920 (0.77), 944 (0.73). At q = (1/2, 1/4, −1/4), which stands for 50.0% of the zone: 45 (−1.54), 48 (−0.55), 50 (0.99), 51 (0.65), 54 (1.49), 57 (1.68), 60 (0.77), 63 (0.67), 65 (0.92), 67 (1.33), 73 (1.79), 79 (2.10), 114 (0.42), 118 (0.44), 127 (0.62), 132 (0.49), 151 (1.18), 163 (0.44), 175 (2.24), 183 (1.53), 199 (1.82), 212 (1.63), 245 (1.61), 257 (1.64), 282 (1.57), 288 (1.29), 307 (1.57), 313 (1.53), 334 (1.38), 339 (1.48), 369 (0.95), 375 (1.09), 445 (0.74), 452 (0.57), 478 (0.96), 486 (0.93), 515 (0.62), 520 (0.62), 531 (0.74), 538 (0.73), 844 (0.71), 847 (0.70), 876 (0.81), 878 (0.84), 889 (0.83), 894 (0.82), 933 (0.72), 936 (0.73).", "In DFT the crystal has no imaginary mode at the wavevectors that were calculated for these numbers, at the volume that it has at rest. It is stable throughout the zone in the learned potentials PET-MAD and PET-OMat, on structures that the potentials relaxed and DFT didn't. But in the learned potential PET-OMAD, which relaxes the structure in place of DFT, the crystal has an imaginary mode of 27i cm⁻¹ at rest or under a slight strain. None of the distortions that DFT tried, which a separate search in learned potentials chose and which were frozen in with nothing relaxed, lowers its energy by as much as 0.3 meV per atom. If it has a very soft mode after all, so few wavevectors miss what that adds. Left out are defects, melting and other changes of phase, and any anharmonicity beyond the modes' shift with strain.", "A separate calculation of its harmonic spectrum, by frozen waves, found no imaginary mode at its own wavevectors."]}, "run_times": {"this_property": ["The learned potential PET-OMAD, relaxation, and quasi-harmonic phonons in supercells (16-atom unit cell): 63 s on 16 vCPUs (AMD EPYC).", "The learned potential PET-MAD, relaxation, and quasi-harmonic phonons in supercells (16-atom unit cell): 88 s on 16 vCPUs (AMD EPYC).", "The learned potential PET-OMat, relaxation, and quasi-harmonic phonons in supercells (16-atom unit cell): 82 s on 16 vCPUs (AMD EPYC).", "The learned potential PET-MAD, search for soft phonons and shears in small supercells, with nothing relaxed (16-atom unit cell, 8 irreducible q-points): 55 s on 4 vCPUs (Intel Xeon).", "The learned potential PET-OMat, search for soft phonons and shears in small supercells, with nothing relaxed (16-atom unit cell, 8 irreducible q-points): 43 s on 4 vCPUs (Intel Xeon).", "r²SCAN single point, 2 runs (32 atoms): 60 s (100 k-points) and 1.9 min (120 k-points) on 4 vCPUs.", "r²SCAN single point, 1556 runs: from 13 s (32 atoms, 54 k-points) to 4.0 min (64 atoms, 36 k-points) on 16 vCPUs, summing to 28 h.", "r²SCAN single point, 76 runs (16 atoms, 120 k-points): 19 to 53 s each on 4 vCPUs (Intel Xeon), summing to 47 min.", "Together these used 454 vCPU-hours."]}}